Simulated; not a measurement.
{"formula": "WCo3", "space_group": "P-6m2", "property": "electric field gradients and quadrupole couplings", "method": {"name": "r²SCAN", "program": "dft", "known_error": "In our tests on 74 crystals, none a known magnet or with a U, 83 quadrupole couplings lay typically 10% from the measured ones, but small ones can be far off, and in four salts with nearly degenerate d orbitals Fe's Mössbauer splittings were mostly 1.6 to 3 times too large."}, "notes": ["The gradients are for atoms at rest. Vzz is the tensor's principal value of largest size. A coupling is the size of eQVzz/h, for the isotope's tabulated quadrupole moment Q (Stone, IAEA, INDC(NDS)-0833, 2021). A site's number counts its element's sites in the structure's order.", "Spin–orbit coupling is left out, which can move the gradients at and beside W. In our tests it moved some heavy elements' by next to nothing, and Bi's in Bi₂Se₃ by over half.", "We haven't compared a gradient at W with measurement, so the known error doesn't cover it.", "The gradients are those of the magnetic state, whose order, uneven filling of the orbitals or slight distortion can give a site a gradient or an asymmetry that the structure's symmetry forbids. Where it makes a site's atoms differ, the largest is given. An NQR line leaves out the hyperfine field of that order, which would split it.", "The remaining notes are on the crystal's structure and ground state.", "r²SCAN can give a metal moments that are too large, or that the real one lacks, and can choose the wrong order."], "caution": "Some of these results are doubtful; see the notes after them.", "structure": {"cell": {"a": 2.624, "c": 8.227}, "sites": [["W", "1a", 0, 0, 0], ["Co", "1b", 0, 0, 0.5], ["Co", "2h", "1/3", "2/3", 0.2674]], "relaxed_in": "r²SCAN", "starting_structure": "an ordered model of a disordered alloy, made by putting other elements into a structure from the Materials Project or the Crystallography Open Database and relaxing it with the learned potential PET-OMat"}, "values": {"sites": {"W": {"Vzz_1e21_V_per_m2": 11.5, "asymmetry": 0.0}, "Co1": {"Vzz_1e21_V_per_m2": -1.68, "asymmetry": 0.0, "Vzz_axis": "along c", "isotope": "59Co", "quadrupole_coupling_size_MHz": 17.0, "highest_NQR_line_MHz": 3.65}, "Co2": {"Vzz_1e21_V_per_m2": -5.19, "asymmetry": 0.0, "Vzz_axis": "along c", "isotope": "59Co", "quadrupole_coupling_size_MHz": 52.7, "highest_NQR_line_MHz": 11.3}}}, "ground_state": {"method": "r²SCAN", "program": "dft", "energy_above_hull_meV_per_atom": 305, "magnetic_order": "antiferromagnetic"}, "notes_on_the_results": {"notes": ["By Löwdin's projections, Co1's d orbitals hold 7.74 electrons, and dxy + dx²−y² − (dxz + dyz)/2 − dz² is −0.03, with z along the axis of Vzz; Co2's d orbitals hold 7.78 electrons, and dxy + dx²−y² − (dxz + dyz)/2 − dz² is −0.11, with z along the axis of Vzz. These counts move charge from anions to cations, so they compare only between sites with like neighbours, and to about 0.03 electron. A positive imbalance makes Vzz more positive, but uneven p orbitals, which aren't counted, often outweigh it.", "At W, a coarser mesh of k-points may change the gradient by up to a quarter, or by 0.04 × 10²¹ V/m² where it is small.", "The remaining notes are on the crystal's structure and ground state.", "Another structure of this formula, a measured one (COD 1524836) in space group P6_3/mmc, lies 217 meV per atom below the crystal."]}, "run_times": {"this_property": ["r²SCAN single point with electric field gradients, 2 runs (8 atoms, spin-polarised): 34 s (2,304 k-points) and 44 s (4,805 k-points) on 16 vCPUs (AMD EPYC).", "r²SCAN single point (8 atoms, 2,500 k-points, spin-polarised): 41 s on 16 vCPUs (AMD EPYC).", "Together these used 32 vCPU-minutes."]}}